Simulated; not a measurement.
{"formula": "GaNb3O9", "space_group": "Pmc2_1", "property": "Seebeck coefficient against doping and temperature", "of": {"carriers": "electrons"}, "method": {"name": "Boltzmann equation at a constant relaxation time, on r²SCAN's bands with spin–orbit coupling", "program": "The DFT code and BoltzTraP2 26.3.1", "known_error": "In our only tests with gaps over 1 eV in r²SCAN, on three oxides and TiCoSb, whose gaps reach 2.2 eV, it fell short of all 14 measured coefficients, typically by a third. Our checks add no k-points between the lines that a note describes, so a value can occasionally be off by several times what they show, above all where many bands cross near an edge, as in a supercell."}, "notes": ["Each mass is that of one parabolic band with as many electrons and the same conductivity or Seebeck coefficient.", "While one sign of carrier conducts, the coefficient depends on how the relaxation time changes with energy, and not on its length. The second set of values has scattering in proportion to the density of states, which in doped crystals missed measurements by more, nearly always falling short, and sometimes had the wrong sign.", "The highest power factor is sought among the dopings of 10¹⁷ to 10²¹ per cm³ that give the coefficient the carriers' own sign, and leave the Fermi level within 0.5 eV of the gap.", "Doping only moves the Fermi level in the static crystal's bands, which is crude at 10²¹ per cm³. Phonon drag and polarons are left out, and whether the crystal can be so doped or so heated isn't calculated.", "The remaining notes are on the crystal's structure and ground state.", "In a wide-gap oxide of Ti, V, Nb, Ta, Mo or W, the gap in r²SCAN is typically 0 to 15% below the measured edge of absorption, by our tests."], "caution": "Some of these results are doubtful; see the notes after them.", "structure": {"cell": {"a": 8.649, "b": 4.851, "c": 7.482}, "sites": [["Ga", "2a", 0, 0.0274, 0], ["Nb", "2b", 0.5, 0.0114, 0.1856], ["Nb", "4c", 0.1914, 0.488, 0.7612], ["O", "2a", 0, 0.2435, 0.3108], ["O", "2a", 0, 0.2571, 0.6676], ["O", "2b", 0.5, 0.1556, 0.9682], ["O", "4c", 0.1582, 0.3023, 0.9905], ["O", "4c", 0.3234, 0.2374, 0.6535], ["O", "4c", 0.3394, 0.2557, 0.3012]], "relaxed_in": "r²SCAN", "starting_structure": "a calculated one from the Open Quantum Materials Database"}, "values": {"net_doping_per_cm3": [1e+18, 1e+19, 1e+20, 1e+21], "seebeck_coefficient_microvolt_per_K": {"300 K": [-623, -425, -234, -86], "600 K": [-713, -515, -319, -135], "900 K": [-752, -554, -356, -161]}, "seebeck_coefficient_with_scattering_by_density_of_states_microvolt_per_K": {"300 K": [-568, -370, -179, -55], "600 K": [-672, -474, -281, -127], "900 K": [-734, -536, -340, -163]}, "seebeck_coefficient_by_axis_microvolt_per_K": {"a": {"300 K": [-584, -386, -189, 10], "600 K": [-636, -437, -238, -25], "900 K": [-665, -466, -267, -58]}, "b": {"300 K": [-631, -433, -242, -95], "600 K": [-723, -525, -329, -143], "900 K": [-760, -561, -363, -166]}, "c": {"300 K": [-633, -435, -240, -54], "600 K": [-686, -488, -289, -84], "900 K": [-715, -517, -318, -118]}}, "conductivity_over_relaxation_time_1e18_per_ohm_m_s": {"300 K": [0.019, 0.19, 1.8, 14], "600 K": [0.015, 0.15, 1.5, 13], "900 K": [0.013, 0.13, 1.3, 12]}, "conductivity_over_relaxation_time_by_axis_1e18_per_ohm_m_s": {"a": {"300 K": [0.0094, 0.094, 0.86, 3.2], "600 K": [0.0048, 0.047, 0.44, 2.2], "900 K": [0.0028, 0.028, 0.27, 1.5]}, "b": {"300 K": [0.045, 0.45, 4.4, 39], "600 K": [0.04, 0.4, 3.9, 37], "900 K": [0.036, 0.36, 3.6, 34]}, "c": {"300 K": [0.0016, 0.016, 0.16, 1.3], "600 K": [0.0012, 0.012, 0.12, 0.9], "900 K": [0.00092, 0.0091, 0.089, 0.69]}}, "fermi_level_above_the_conduction_band_bottom_eV": {"300 K": [-0.12, -0.06, 0.0, 0.11], "600 K": [-0.31, -0.19, -0.07, 0.09], "900 K": [-0.51, -0.33, -0.15, 0.06]}, "conductivity_mass_in_electron_masses": {"300 K": [1.5, 1.5, 1.5, 1.9], "600 K": [1.8, 1.8, 1.9, 2.1], "900 K": [2.1, 2.1, 2.1, 2.3]}, "seebeck_mass_in_electron_masses": {"300 K": [2.7, 2.7, 2.8, 3.0], "600 K": [2.7, 2.7, 2.7, 2.6], "900 K": [2.5, 2.5, 2.5, 2.3]}, "highest_power_factor_over_relaxation_time_1e10_W_per_m_K2_s": {"300 K": 12, "600 K": 25, "900 K": 32}, "doping_at_that_power_factor_per_cm3": {"300 K": 4e+20, "600 K": 7e+20, "900 K": 8e+20}, "seebeck_coefficient_at_that_power_factor_microvolt_per_K": {"300 K": -138, "600 K": -167, "900 K": -180}, "gap_of_these_bands_eV": 3.06}, "ground_state": {"method": "r²SCAN", "program": "dft", "energy_above_hull_meV_per_atom": 90, "magnetic_order": "none"}, "notes_on_the_results": {"notes": ["The bands have a gap of 3.06 eV, against a gap of 3.06 eV without spin–orbit coupling.", "Within 0.3 eV of their bottom, the conduction bands have minima at Γ (one valley) and at the zone-boundary point k = (0, 0, 0.5) (one valley, 0.04 eV higher). Here k is in the reciprocal axes of the conventional cell. Valleys with a barrier of under 15 meV between them count as one. Where two bands cross, the interpolation can make the crossing look like a valley.", "The sums count the calculated bands' states within 1.2 eV of the band edges, with BoltzTraP2's limit on the Fermi function's argument (fd._FD_XMAX) set to 60. For the second set, our script finds the mean squared velocity at each energy in bins of 0.005 meV, on up to eight randomly shifted k-meshes.", "BoltzTraP2 interpolated the bands from 624 k-points that symmetry leaves distinct, and misses further points near the edges by about 1 meV. The crystal's lattice planes lie up to 8.6 Å apart, so each k-point near a band edge was put on a line of 12 across the zone, at right angles to those planes. As a check, the sums were repeated with lines of half as many, and with a Fourier series that is smoother from one line to the next, each time with other random shifts. That changes the given tables of Seebeck coefficients and conductivities by 3% or less, with a coefficient's size taken as at least 86 μV/K and at most 500.", "The values without an axis are for grains of all orientations side by side. It can conduct under 5% as well along a and along c as it does at best, so the coefficient there is of little use.", "The remaining notes are on the crystal's structure and ground state.", "The crystal's relaxation began in space group P2_1 with 26 atoms in the primitive cell, and ended within 0.03 Å of the higher symmetry of space group Pmc2_1."]}, "run_times": {"this_property": ["r²SCAN+SOC single point with band energies, 3 runs (26 atoms, 36 k-points): from 65 s (bands at 48 k-points) to 2.1 min (bands at 110 k-points) on 16 vCPUs, summing to 4.3 min.", "r²SCAN+SOC single point with band energies, 3 runs (26 atoms, 36 k-points): from 2.0 min (bands at 127 k-points) to 13 min (bands at 126 k-points) on 16 vCPUs (Intel Xeon), summing to 19 min.", "BoltzTraP2, band interpolation and Boltzmann transport, 3 runs (26 atoms, 44 bands): from 46 s (624 irreducible k-points) to 52 s (459 irreducible k-points) on 4 vCPUs (AMD EPYC), summing to 2.4 min.", "BoltzTraP2, band interpolation and search for valleys (26 atoms, 44 bands, 250 irreducible k-points): 3 s on 4 vCPUs (AMD EPYC).", "Together these used 6.3 vCPU-hours."]}}